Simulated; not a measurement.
{"formula": "La3SnN2", "space_group": "Pmmn", "property": "band gap", "method": {"name": "HSE06, without phonons or spin–orbit coupling", "program": "dft", "known_error": "In our tests HSE06 closed several narrow gaps, of up to 0.3 eV, and an optical one of 0.75 eV. A zero can also be false where the real crystal has a lower symmetry."}, "notes": ["The calculation keeps the crystal's symmetry, so it could miss a gap that needs orbitals or charges to order, or atoms to pair."], "values": {"band_gap_eV": 0.0, "band_gap_with_spin_orbit_eV": null}, "structure": {"origin_choice": 2, "cell": {"a": 4.149, "b": 12.764, "c": 5.634}, "sites": [["La", "2a", 0.25, 0.25, 0.2093], ["La", "4e", 0.25, 0.0242, 0.753], ["Sn", "2b", 0.25, 0.75, 0.3239], ["N", "4e", 0.25, 0.0624, 0.1623]], "relaxed_in": "r²SCAN+rVV10", "starting_structure": "a calculated one from the Alexandria database"}, "ground_state": {"method": "r²SCAN+rVV10", "program": "dft", "energy_above_hull_meV_per_atom": 48, "band_gap_eV": 0.0, "band_gap_with_spin_orbit_eV": 0.0, "magnetic_order": "none"}, "notes_on_the_results": {"notes": ["HSE06 with spin–orbit coupling wasn't run, since so plain a metal would have no gap with it either."]}, "run_times": {"this_property": ["HSE06 single point with band energies (12 atoms, 64 k-points, bands at 7 k-points): 35 s on 16 vCPUs (AMD EPYC)."]}}